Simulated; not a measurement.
{"property": "migration barrier of a dopant or an impurity", "host": "Au", "host_structure": "fcc", "guest": "Ti", "defect": "Ti on a site of Au, paired with a vacancy of Au", "definition": "The highest point of the lowest path that was found on which the guest can travel without end in at least one direction, counted from the defect's lowest form (a form is a relaxed local minimum). As for diffusion in equilibrium, the path needn't pass through that form, though a guest that starts there has to get out of it first. Only paths on which the vacancy stays within 4.2 Å of the guest's site count, so the path has any way that the vacancy needs round the guest as well as their exchange. It leaves out the energy to form the vacancy.", "method": "Plane-wave PAW DFT in our DFT code, on the host's r²SCAN lattice, with the supercell fixed and all atoms free. Forms were relaxed from many starts and joined by climbing-image elastic bands, in r²SCAN at 420 eV, in 108 sites with 2×2×2 k-points. In all it took 8 relaxations and 7 bands in r²SCAN. r²SCAN's barrier is from single points on the deciding structures, at 520 eV with 4×4×4 k-points. The moments were free, from one start in which none was reversed. There is no zero-point, thermal, spin–orbit or added dispersion term.", "known_errors": "r²SCAN missed 10 measured activation energies of solutes in Cu and Al by 0.23 eV on average (at worst 0.56 too low). No other host was checked. The search can miss a lower form or path. A second one, with other random starts and twice the effort, moved 3 of 97 barriers by over 0.1 eV. VASP, on the same structures, came within 0.02 eV of 18 r²SCAN barriers of closed-shell defects in hosts with a gap, on average, and 0.11 at worst.", "migration_barrier_eV": {"r2SCAN": 1.02}, "r2SCAN_barrier_is_for_travel": "in all three dimensions", "highest_hop_in_which_the_guest_moves": {"top_over_the_lowest_form_eV": {"r2SCAN": 1.02}, "top_over_its_own_lower_end_in_r2SCAN_as_relaxed_eV": 0.97}, "diffusion_by_thermal_vacancies": {"about": "The activation energy is the formation energy, less the binding (positive if they attract), plus the migration barrier, all in r²SCAN.", "r2SCAN_vacancy_formation_eV": 0.46, "r2SCAN_binding_of_the_lowest_pair_eV": 0.08, "r2SCAN_activation_energy_eV": 1.41}, "directions": {"about": "These are r²SCAN's as relaxed, and those by extent count from form A. Directions and planes are in the conventional cell, and stand for their equivalents, which together may span more dimensions than one path does. All but the lowest had a lighter search, and so are upper bounds.", "r2SCAN_barriers_by_extent_of_travel_eV": {"in all three dimensions": 1.2}}, "path": {"about": "Structures and energies here are r²SCAN's as relaxed, before the final single points, and energies count from form A. A letter stands for all of a form's copies by symmetry, and a hop may be taken either way. Up to five of the lowest forms are listed, with those on the path. Other atoms than those named may lie well off their sites.", "forms": {"A": {"r2SCAN_energy_eV": 0.0, "is": "Ti on a site of Au, with a site of Au empty 4.1 Å from its own. Nearest to the guest are 12 Au at 2.84 to 2.88 Å."}, "B": {"r2SCAN_energy_eV": 0.23, "is": "Ti on a site of Au, with a site of Au empty 2.9 Å from its own. Nearest to the guest are 11 Au at 2.80 to 2.87 Å."}}, "hops": [{"hop": 1, "between": ["B", "A"], "largest_moves": "Au by 2.8 Å", "r2SCAN_energies_along_it_eV": [0.23, 0.32, 0.51, 0.6, 0.52, 0.35, 0.08, 0.0]}, {"hop": 2, "between": ["B", "B"], "largest_moves": "Ti by 2.9 Å", "r2SCAN_energies_along_it_eV": [0.23, 0.37, 0.81, 1.2, 1.05, 0.81, 0.37, 0.23], "is_the_highest": true, "its_moments_or_occupations_change_on_the_way": true}], "a_sequence_of_hops_that_repeats": [1, 2, 1], "at_the_highest_saddle": "Nearest to the guest are 4 Au at 2.65 Å and 4 Au at 3.04 Å."}, "r2SCAN_as_relaxed_by_sites_in_the_supercell_eV": {"108": 1.2}, "structures": {"about": "The cells are the host's r²SCAN ones. The atoms are those within 4.5 Å of the guest, in Å from it, as r²SCAN relaxed them. The saddle needn't lie beside the lowest form.", "space_group": "Fm-3m (225)", "conventional_cell_ang": [[4.125, 0.0, 0.0], [0.0, 4.125, 0.0], [0.0, 0.0, 4.125]], "supercell_ang": [[0.0, 0.0, 12.374], [12.374, 0.0, 0.0], [0.0, 12.374, 0.0]], "lowest_form": ["Ti 0.00 0.00 0.00", "Au -2.03 -1.99 0.00", "Au -2.03 0.00 1.99", "Au -2.03 1.99 0.00", "Au -2.03 0.00 -1.99", "Au 0.02 -2.02 -2.02", "Au 0.02 2.02 2.02", "Au 0.02 2.02 -2.02", "Au 0.02 -2.02 2.02", "Au 2.05 2.02 0.00", "Au 2.05 0.00 2.02", "Au 2.05 0.00 -2.02", "Au 2.05 -2.02 0.00", "Au 0.04 4.17 0.00", "Au 0.04 0.00 -4.17", "Au 0.04 -4.17 0.00", "Au 0.03 0.00 4.17", "Au 4.21 0.00 0.00"], "highest_saddle": ["Ti 0.00 0.00 0.00", "Au -1.03 1.03 -2.22", "Au -1.03 1.03 2.22", "Au 1.03 -1.03 2.22", "Au 1.03 -1.03 -2.22", "Au -0.90 2.90 0.00", "Au -2.90 0.90 0.00", "Au 2.90 -0.90 0.00", "Au 0.90 -2.90 0.00", "Au 1.03 3.03 -2.05", "Au 1.03 3.03 2.05", "Au -3.03 -1.03 2.05", "Au -3.03 -1.03 -2.05", "Au 3.03 1.03 2.05", "Au 3.03 1.03 -2.05", "Au -1.03 -3.03 -2.05", "Au -1.03 -3.03 2.05", "Au 3.04 3.04 0.00", "Au -3.04 -3.04 0.00", "Au 1.05 1.05 -4.21", "Au 1.05 1.05 4.21", "Au -1.05 -1.05 -4.21", "Au -1.05 -1.05 4.21"]}, "warnings_in_any_run_including_those_set_aside": {"cutoff_below_recommended": "The cutoff of 420 eV is below the recommended 500 eV.", "lost_moment": "At the first end point and the last end point: An atom or the cell lost its initial magnetic moment.", "changed_spin": "The magnetic moment of an atom or the cell changed by 0.2 Bohr magnetons between two SCF runs.", "neb_electronic_states": "The barrier may be based on energies from two different electronic states."}, "run_times": ["a stretch of the search, which is many r²SCAN relaxations and elastic bands, in our DFT code, 2 runs (107 atoms): 6,623 to 8,335 s each on 32 vCPUs (AMD EPYC, Intel Xeon).", "r²SCAN single point, at the higher cutoff and on the finer mesh, in our DFT code, 6 runs (107 atoms): 892 to 2,010 s each on 32 vCPUs (AMD EPYC, Intel Xeon).", "r²SCAN relaxation and single point of a cell without the pair, in our DFT code, 2 runs (107 to 108 atoms): 552 to 667 s each on 16 vCPUs (AMD EPYC).", "r²SCAN relaxation and single point of a cell without the pair, in our DFT code, 2 runs (108 atoms): 1,232 to 1,271 s each on 32 vCPUs (AMD EPYC, Intel Xeon)."]}